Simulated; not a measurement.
{"material": "amorphous Ge₂₆S₆₄Se₁₀", "family": "selector and phase-change alloys", "design": {"base": "S", "second": "Se", "second_percent": 10, "third": "Ge", "third_percent": 26, "fourth": null, "fourth_percent": 0}, "nominal_atomic_percent": {"Ge": 26.0, "S": 64.0, "Se": 10.0}, "method": "One cell of this glass, which learned potentials quenched from the melt and DFT then relaxed. One cell's values scatter about the glass's. The melts were cooled under a load, which was chosen to bring six trial glasses near their measured densities. So fast a quench leaves more disorder than a real glass has, and the composition may really crystallise or unmix. VASP then calculated the cells in r²SCAN+rVV10 at one k-point, without spin. A cell counts as relaxed if no force is over 0.15 eV/Å. A learned potential proposes how the ions follow a strain or a field, and directions in which it slides are pinned. That can leave one cell's modulus a fifth too high. The moduli are Voigt's averages, an upper bound. Neighbours are counted within 0.4 Å of the sum of their covalent radii but not across four-membered rings, and their means are over the atoms. The mean bond length averages each kind of bond's median. The formation energy is from the elements' crystals and molecules, whose runs had their own cutoff and k-meshes, with no correction. The electrons' responses are plain r²SCAN's. The spectrum is of independent electrons on a finer mesh, with the empty bands raised by HSE06's shift. Tauc's line is fitted where α is 100,000 to 400,000 per cm. The index is at 1550 nm, from that spectrum alone. The index leaves out the defects' absorption, below the Tauc gap or under 0.25 eV in r²SCAN. A nearly gapless cell's index can be a fifth from the others'.", "check_against_measurements": {"summary": "Against measurements on chalcogenide films and glasses, this method's mean error, and its root-mean-square error in a change, were: density 3% low and 4% (32 cases, and 1 with no value); Young's modulus 14% low and 20% (32 cases); index 7% high and 11% (18 cases); dielectric constant κ 4% high and 24% (8 cases, and 2 with no value); Tauc gap 22% low and 29% (27 cases). Over amorphous materials of all sorts, they were 1% high and 2% for 50 bond lengths, and 1% high and 13% for 53 coordination numbers. Between like materials the Tauc gap did no better than predicting no change. There were too few cases to judge dielectric constant κ. No formation energy or thermal conductivity was compared.", "properties": {"density": {"bar": "met", "least_change_taken_as_resolved": "10%"}, "Young's modulus": {"bar": "missed, with an error in a change of 20%, against a bar of 13% and 44% for predicting no change", "least_change_taken_as_resolved": "22%"}, "refractive index": {"bar": "missed, with an error in a change of 11%, against a bar of 3.5% and 22% for predicting no change", "least_change_taken_as_resolved": "13%"}, "mean bond length": {"bar": "missed, with an error in a change of 2.7% among films, against a bar of 2% and 22% for predicting no change", "least_change_taken_as_resolved": "4%"}, "mean coordination number": {"bar": "missed, with an error in a change of 13% (15% among films), against a bar of 10% and 69% for predicting no change", "least_change_taken_as_resolved": "17%"}}, "failed": {"Tauc gap, between like materials": "an error in a change of 29%, against a bar of 9% and 24% for predicting no change"}}, "atoms_in_the_cell": {"Ge": 26, "S": 64, "Se": 10}, "density_g_per_cm3": 2.667, "youngs_modulus_gpa": 12.488, "mean_coordination": 2.52, "mean_bond_length_angstrom": 2.228, "formation_energy_ev_per_atom": -0.201, "bulk_modulus_gpa": 9.127, "shear_modulus_gpa": 4.909, "failures": [], "structure_from_the_learned_potential": {"cubic_cell_side_angstrom": 14.298, "positions_angstrom": {"Ge": [[7.335, 9.182, 2.769], [11.638, 5.697, 6.055], [9.182, 13.004, 0.282], [7.138, 2.638, 10.366], [4.761, 3.28, 13.012], [0.677, 8.583, 1.257], [3.654, 2.942, 5.637], [1.053, 7.394, 12.168], [11.1, 3.183, 0.289], [10.662, 1.102, 2.238], [6.111, 12.26, 1.913], [6.455, 4.411, 3.888], [1.048, 7.782, 4.102], [10.358, 10.378, 12.9], [5.772, 0.805, 7.759], [7.146, 8.865, 8.719], [4.035, 5.759, 11.649], [0.565, 4.669, 5.728], [11.295, 0.071, 5.546], [10.04, 10.541, 9.543], [11.316, 13.255, 11.592], [12.309, 8.142, 11.189], [4.558, 3.009, 2.313], [9.096, 1.567, 7.767], [8.861, 7.031, 4.115], [6.84, 6.166, 9.719]], "S": [[1.971, 14.143, 9.202], [11.809, 11.214, 4.722], [12.177, 11.639, 12.813], [10.353, 12.295, 5.706], [9.209, 2.328, 1.087], [1.593, 5.626, 4.032], [14.292, 9.156, 11.306], [8.786, 1.207, 9.95], [8.552, 10.391, 7.896], [10.141, 5.245, 12.925], [6.39, 2.246, 3.34], [5.204, 11.055, 6.844], [9.135, 10.787, 0.378], [5.709, 2.817, 8.691], [4.83, 10.647, 1.012], [7.437, 6.885, 7.695], [12.107, 4.605, 4.155], [0.382, 10.483, 0.104], [10.21, 1.577, 4.342], [7.135, 13.793, 0.669], [5.258, 13.593, 9.343], [11.254, 1.065, 7.529], [4.68, 13.66, 2.97], [10.892, 3.358, 12.369], [2.911, 3.842, 11.873], [13.488, 11.878, 5.67], [9.252, 8.179, 2.243], [10.536, 7.566, 5.504], [12.897, 0.579, 11.492], [8.12, 4.62, 10.643], [3.985, 2.047, 0.415], [0.077, 11.9, 1.583], [5.141, 5.16, 2.239], [7.465, 11.307, 3.397], [10.669, 13.23, 1.914], [11.215, 8.641, 9.324], [4.671, 5.791, 9.52], [6.895, 7.977, 4.614], [5.589, 5.348, 13.193], [0.426, 5.81, 10.713], [6.085, 9.026, 0.912], [4.202, 10.152, 5.313], [12.717, 5.916, 11.155], [11.215, 5.397, 0.435], [4.131, 0.835, 6.265], [12.573, 1.98, 1.404], [13.679, 6.176, 6.913], [3.695, 0.336, 10.177], [8.63, 4.863, 3.741], [2.218, 10.634, 5.587], [2.957, 12.638, 3.149], [2.784, 2.566, 3.605], [13.334, 3.195, 4.998], [7.653, 0.282, 6.643], [7.284, 8.047, 10.815], [1.97, 3.535, 7.027], [11.102, 8.319, 13.07], [13.501, 8.298, 2.917], [6.25, 1.809, 12.231], [8.818, 10.754, 11.367], [9.521, 14.097, 12.654], [3.216, 7.798, 12.079], [0.261, 13.885, 12.147], [0.32, 6.832, 14.192]], "Se": [[1.184, 8.806, 6.259], [4.962, 9.799, 8.646], [5.239, 4.706, 5.906], [10.778, 4.65, 7.98], [1.64, 13.393, 1.425], [1.018, 12.618, 10.497], [2.658, 8.528, 2.535], [13.559, 13.968, 4.893], [11.191, 12.577, 9.301], [8.759, 3.823, 7.136]]}}, "structure_relaxed_by_dft": {"cubic_cell_side_angstrom": 14.333, "positions_angstrom": {"Ge": [[7.306, 9.201, 2.844], [11.694, 5.659, 6.023], [9.146, 13.036, 0.294], [7.207, 2.624, 10.387], [4.834, 3.335, 13.02], [0.672, 8.632, 1.27], [3.69, 2.959, 5.624], [1.029, 7.39, 12.228], [11.163, 3.165, 0.323], [10.705, 1.047, 2.214], [6.098, 12.293, 1.943], [6.509, 4.434, 3.883], [1.041, 7.828, 4.11], [10.286, 10.405, 12.923], [5.789, 0.844, 7.784], [7.249, 8.836, 8.701], [4.104, 5.817, 11.648], [0.593, 4.677, 5.655], [11.286, 0.023, 5.524], [10.05, 10.596, 9.548], [11.242, 13.305, 11.653], [12.319, 8.205, 11.241], [4.595, 3.053, 2.299], [9.138, 1.557, 7.762], [8.906, 7.06, 4.158], [6.981, 6.142, 9.726]], "S": [[1.994, 14.163, 9.349], [11.665, 11.19, 4.634], [12.113, 11.67, 12.86], [10.361, 12.296, 5.797], [9.252, 2.292, 1.08], [1.604, 5.67, 3.961], [14.311, 9.199, 11.417], [8.821, 1.156, 9.945], [8.6, 10.407, 7.861], [10.093, 5.137, 13.081], [6.417, 2.266, 3.334], [5.192, 11.092, 6.937], [8.985, 10.811, 0.327], [5.755, 2.857, 8.726], [4.912, 10.709, 0.887], [7.555, 6.844, 7.683], [12.117, 4.529, 4.133], [0.355, 10.508, 0.088], [10.193, 1.527, 4.31], [7.164, 13.905, 0.82], [5.304, 13.656, 9.382], [11.296, 1.05, 7.502], [4.654, 13.711, 2.966], [11.055, 3.384, 12.424], [2.986, 3.891, 11.861], [13.45, 11.799, 5.334], [9.245, 8.242, 2.292], [10.647, 7.566, 5.48], [12.799, 0.62, 11.57], [8.238, 4.582, 10.662], [4.02, 2.109, 0.388], [0.046, 11.915, 1.572], [5.185, 5.208, 2.241], [7.401, 11.328, 3.47], [10.716, 13.204, 1.857], [11.292, 8.739, 9.337], [4.783, 5.883, 9.528], [6.93, 7.983, 4.707], [5.68, 5.4, 13.181], [0.353, 5.823, 10.779], [6.052, 9.001, 0.998], [4.208, 10.228, 5.384], [12.685, 5.972, 11.226], [11.288, 5.396, 0.46], [4.118, 0.853, 6.314], [12.634, 1.933, 1.428], [13.742, 6.186, 6.855], [3.756, 0.362, 10.243], [8.691, 4.88, 3.777], [2.211, 10.631, 5.676], [2.94, 12.727, 3.32], [2.814, 2.59, 3.588], [13.403, 3.169, 4.96], [7.648, 0.325, 6.624], [7.471, 8.028, 10.802], [2.001, 3.579, 6.994], [11.046, 8.343, 13.089], [13.516, 8.323, 2.918], [6.312, 1.83, 12.277], [8.782, 10.796, 11.347], [9.409, 14.107, 12.683], [3.197, 7.831, 12.01], [0.133, 14.008, 12.291], [0.392, 6.828, 14.284]], "Se": [[1.202, 8.773, 6.3], [5.05, 9.732, 8.675], [5.293, 4.707, 5.91], [10.835, 4.636, 7.972], [1.646, 13.367, 1.548], [0.996, 12.732, 10.708], [2.643, 8.679, 2.588], [13.468, 13.943, 4.663], [11.165, 12.657, 9.351], [8.804, 3.816, 7.149]]}}, "run_times": ["melt and quench on a learned NEP in LAMMPS, and an anneal on PET-MAD-S 1.6, 6 runs (100 atoms): 882 to 929 s each on 4 vCPUs (AMD EPYC).", "r²SCAN+rVV10 relaxation in VASP, 6 runs (100 atoms): 410 to 2,604 s each on 16 vCPUs (AMD EPYC, Intel Xeon).", "r²SCAN response to a field in VASP, 4 runs (100 atoms): 1,932 to 2,267 s each on 16 vCPUs (AMD EPYC).", "r²SCAN+rVV10 force constants in VASP, 4 runs (100 atoms): 502 to 1,117 s each on 16 vCPUs (AMD EPYC, Intel Xeon).", "r²SCAN+rVV10 elastic constants in VASP, 5 runs (100 atoms): 746 to 1,485 s each on 16 vCPUs (AMD EPYC, Intel Xeon).", "HSE06 levels in VASP, 4 runs (100 atoms): 161 to 221 s each on 16 vCPUs (AMD EPYC, Intel Xeon).", "r²SCAN optical spectrum in VASP, 4 runs (100 atoms): 369 to 1,049 s each on 16 vCPUs (AMD EPYC, Intel Xeon).", "r²SCAN+rVV10 elastic constants in VASP, with no result: 922 s on 16 vCPUs (Intel Xeon)."]}